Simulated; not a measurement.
{"formula": "Ca2Pd5As2", "space_group": "P4/mmm", "property": "relaxed structure and formation energy", "method": {"name": "r²SCAN", "program": "dft", "known_error": "On compounds other than oxides and halides in our tests, it missed measured formation enthalpies by 0.06 eV per atom and volumes by 1.6% on average. Its competing phases and elements may have used any of our builds. Put on one zero, their energies agreed within 0.13 meV per atom in nine of ten, but about one magnetic run in fifty ended in another state."}, "notes": ["The hull is built from a list of measured and predicted phases of these elements, in the same method. Most of those were relaxed by a learned potential and then loosely by DFT, which in a few left the potential's cell as it was.", "In our tests the cohesive energies of 22 transition metals missed by 0.4 eV per atom on average, and a compound carries its elements' errors in proportion.", "The states at the Fermi level are averaged over about 0.1 eV.", "A label such as Ca1 counts that element's sites, in the structure's order.", "The formation energy is relative to fcc Ca, fcc Pd (ferromagnetic in r²SCAN, unlike the real metal; the moments lower that metal by about 10 meV per Pd atom) and black As (not its usual form).", "Our list of phases has no other structure of this formula, so none was compared."], "values": {"formation_energy_eV_per_atom": -0.751, "energy_above_hull_meV_per_atom": 46, "cohesive_energy_eV_per_atom": 4.13, "band_gap_eV": 0.0, "states_at_fermi_level_per_eV_per_atom": 0.34, "unenhanced_sommerfeld_coefficient_mJ_per_K2_per_mol_of_atoms": 0.81, "density_g_per_cm3": 7.8, "volume_Å3_per_atom": 18.03, "magnetic_order": "none", "dimensions_of_bonding": 3, "is_polar": false, "nearest_neighbours_Å": {"Pd–As": 2.45, "Ca–Pd": 2.92, "Pd–Pd": 2.92}, "neighbours": {"Ca1": "12 Pd (8 at 2.92 and 4 at 3.04 Å) [cuboctahedron]", "Ca2": "8 Pd at 3.24 Å and 8 As at 3.29 Å", "Pd1": "8 Pd at 2.92 Å, 4 Ca at 3.04 Å and 2 As at 3.14 Å", "Pd2": "2 As at 2.45 Å (123° apart), 4 Ca (2 at 2.92 and 2 at 3.24 Å) and 6 Pd (2 at 2.92 and 4 at 3.04 Å)", "As": "5 Pd (4 at 2.45 and 1 at 3.14 Å), 1 As at 2.50 Å and 4 Ca at 3.29 Å"}, "lowest_mixture_of_other_formulas": [{"formula": "CaPd2As", "space_group": "Pnma", "share_of_atoms": 0.556, "formation_energy_eV_per_atom": -0.866, "structure_is_from": "Alexandria"}, {"formula": "Ca2Pd6As", "space_group": "R-3m", "share_of_atoms": 0.25, "formation_energy_eV_per_atom": -0.716, "structure_is_by_analogy": true}, {"formula": "CaPd4As2", "space_group": "P4_2/mnm", "share_of_atoms": 0.194, "formation_energy_eV_per_atom": -0.704, "structure_is_from": "Alexandria"}], "energy_above_that_mixture_meV_per_atom": 46}, "structure": {"cell": {"a": 4.298, "c": 8.786}, "sites": [["Ca", "1a", 0, 0, 0], ["Ca", "1b", 0, 0, 0.5], ["Pd", "1c", 0.5, 0.5, 0], ["Pd", "4i", 0, 0.5, 0.2248], ["As", "2h", 0.5, 0.5, 0.3579]], "relaxed_in": "r²SCAN", "before_relaxation": {"source": "a calculated one from the Alexandria database", "space_group": "P4/mmm", "cell": {"a": 4.357, "c": 8.805}, "sites": [["Ca", "1a", 0, 0, 0], ["Ca", "1b", 0, 0, 0.5], ["Pd", "1c", 0.5, 0.5, 0], ["Pd", "4i", 0, 0.5, 0.2266], ["As", "2h", 0.5, 0.5, 0.3566]]}}, "notes_on_the_results": {"notes": ["DFT reaches this structure both by itself and after a learned potential has taken the relaxation's first steps. No distortion of lower symmetry was looked for, except any that an order of spins or orbitals brings, so the crystal may be unstable against one.", "Through its 8 As, Ca2 shares faces with 4 Ca, and edges with 4 Ca. That count leaves out Pd.", "The relaxed crystal is itself among the listed phases, one from Alexandria.", "No lower state came from starting with parallel spins."]}, "run_times": {"relaxation_and_ground_state": ["The learned potential PET-MAD, first guess at the structure, which DFT may not use (9 atoms): 9 s on 4 vCPUs (Intel Xeon).", "r²SCAN single point, 6 runs (9 atoms): from 7 s (192 k-points, light settings) to 15 s (512 k-points) on 4 vCPUs (AMD EPYC), summing to 71 s.", "r²SCAN relaxation, 3 runs (9 atoms): from 12 s (100 k-points, 4 steps) to 28 s (216 k-points, 8 steps) on 4 vCPUs (AMD EPYC), summing to 55 s.", "r²SCAN single point with band energies (9 atoms, 294 k-points, bands at 144 k-points): 11 s on 16 vCPUs (AMD EPYC).", "Together these used 12 vCPU-minutes."]}}